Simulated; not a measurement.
{"formula": "RbNaCoI4", "space_group": "P2_1/m", "property": "relaxed structure and formation energy", "method": {"name": "r²SCAN+U+rVV10 (U = 2.3 eV on Co)", "program": "our DFT code", "known_error": "On oxides and halides with a U in our tests, it missed measured formation enthalpies by 0.03 eV per atom and volumes by 2% on average. Its competing phases and elements may have used any of our builds. Put on one zero, their energies agreed within 0.13 meV per atom in nine of ten, but about one magnetic run in fifty ended in another state."}, "notes": ["A learned potential took the relaxation's first steps, and DFT finished it. No distortion of lower symmetry was looked for, except any that an order of spins or orbitals brings, so the crystal may be unstable against one.", "The values with spin–orbit coupling rest on a further run, with no atom moved and the spins started along c. All the others leave it out. In our tests on six compounds, our DFT code and VASP differed by 0.01 eV per atom on average in the coupling's effect on the formation energy.", "The hull is built from a list of measured and predicted phases of these elements, in the same method. Most of those were relaxed by a learned potential and then loosely by DFT, which in a few left the potential's cell as it was.", "The energies of the metals with a U, and of O₂, F₂ and Cl₂, each have a shift that is fitted to measured formation enthalpies.", "A label such as I1 counts that element's sites, in the structure's order.", "The formation energy is relative to bcc Rb, bcc Na, Co's fitted energy and solid I₂.", "Our list of phases has no other structure of this formula, so none was compared.", "Its gap is called direct or indirect in the zone of the magnetic cell, which is twice as large as the crystal's primitive cell and folds its bands.", "In our tests on five chlorides and bromides, the gap in r²SCAN with a U was up to 1.5 eV too narrow.", "With spin–orbit coupling a gap in r²SCAN+U+rVV10 is usually too narrow, so it needn't be nearer the real one than the gap without.", "r²SCAN+U+rVV10 can choose the wrong magnetic order, or give one to a crystal that really has none."], "caution": "Some of these results are doubtful; see the notes after them.", "values": {"formation_energy_eV_per_atom": -1.023, "energy_above_hull_meV_per_atom": 21, "band_gap_eV": 2.5, "gap_is_direct": false, "least_direct_gap_eV": 2.53, "density_g_per_cm3": 4.13, "volume_Å3_per_atom": 38.75, "magnetic_order": "antiferromagnetic", "kind_of_order_is_decided_in_this_method": true, "net_moment_μB_per_formula_unit": 0.0, "formation_energy_with_spin_orbit_eV_per_atom": -1.008, "band_gap_with_spin_orbit_eV": 2.31, "dimensions_of_bonding": 3, "is_polar": false, "nearest_neighbours_Å": {"Co–I": 2.59, "Na–I": 3.13, "Rb–I": 3.55}, "neighbours": {"Rb": "8 I at 3.55 to 4.19 Å and 1 Co at 4.10 Å [1 more I at 4.49 Å]", "Na": "6 I at 3.13 to 3.41 Å [NaI₆ trigonal prism]", "Co": "4 I (1 at 2.59 and 3 at 2.61 Å) [CoI₄ tetrahedron, angles 102 to 112°]", "I1": "1 Co at 2.59 Å, 1 Na at 3.13 Å and 1 Rb at 3.55 Å", "I2": "1 Co at 2.61 Å, 1 Na at 3.36 Å and 3 Rb (1 at 3.68 and 2 at 4.19 Å)", "I3": "1 Co at 2.61 Å, 2 Na at 3.28 and 3.41 Å and 2 Rb at 3.71 and 3.74 Å"}, "shortest_distances_of_other_pairs_Å": {"Na–Co": 3.84}, "lowest_mixture_of_other_formulas": [{"formula": "Rb2CoI4", "space_group": "P2_1/m", "share_of_atoms": 0.5, "formation_energy_eV_per_atom": -1.127, "structure_is_from": "the Materials Project"}, {"formula": "NaI", "space_group": "Fm-3m", "share_of_atoms": 0.286, "formation_energy_eV_per_atom": -1.472, "structure_is_from": "the Materials Project"}, {"formula": "CoI2", "space_group": "P-3m1", "share_of_atoms": 0.214, "formation_energy_eV_per_atom": -0.276, "structure_is_from": "the Materials Project"}], "energy_above_that_mixture_meV_per_atom": 21}, "structure": {"cell": {"a": 7.419, "b": 7.995, "c": 9.608, "beta": 107.83}, "sites": [["Rb", "2e", 0.2318, 0.25, 0.0568], ["Na", "2e", 0.2324, 0.25, 0.5604], ["Co", "2e", 0.7834, 0.25, 0.6801], ["I", "2e", 0.5563, 0.25, 0.4153], ["I", "2e", 0.598, 0.25, 0.8714], ["I", "4f", 0.0148, -0.0042, 0.7247]], "relaxed_in": "r²SCAN+U+rVV10 (U = 2.3 eV on Co)", "before_relaxation": {"source": "a calculated one from the Alexandria database", "space_group": "P2_1/m", "cell": {"a": 7.564, "b": 8.228, "c": 9.864, "beta": 107.9}, "sites": [["Rb", "2e", 0.2407, 0.25, 0.0615], ["Na", "2e", 0.232, 0.25, 0.5614], ["Co", "2e", 0.7856, 0.25, 0.6822], ["I", "2e", 0.5629, 0.25, 0.4272], ["I", "2e", 0.5985, 0.25, 0.8621], ["I", "4f", 0.0069, 0.0024, 0.724]]}}, "notes_on_the_results": {"notes": ["Through its 6 I, Na shares edges with 2 Na and 2 Co, and corners with 2 Co. Through its 4 I, Co shares edges with 2 Na, and corners with 2 Na. That count leaves out Rb.", "Occupations of the d shells' natural orbitals, out of 1 for each spin, with U = 2.3 eV on Co: Co, majority 1.00 × 5 and minority 0.99 × 2, 0.15, 0.13, 0.12.", "The electrons with a U may settle in several states, and this is the lowest that a search found in this cell.", "Its band edges weren't searched for again with spin–orbit coupling, so its gap with that may be too wide."]}, "run_times": {"relaxation_and_ground_state": ["The learned potential PET-OMat, first guess at the structure, which DFT may not use (14 atoms): 10 s on 4 vCPUs (AMD EPYC).", "Our DFT code, r²SCAN+U+rVV10 single point, 18 runs (spin-polarised): from 12 s (14 atoms, 24 k-points, light settings) to 37 s (28 atoms, 12 k-points, light settings) on 16 vCPUs (Intel Xeon), summing to 5.6 min.", "Our DFT code, r²SCAN+U+rVV10 single point (14 atoms, 3×3×3 k-mesh, light settings): 22 s on 4 vCPUs (Intel Xeon).", "Our DFT code, r²SCAN+U+rVV10 search for the lowest filling of the orbitals (14 atoms, 6 k-points, spin-polarised, light settings): 2.8 min on 4 vCPUs (Intel Xeon).", "Our DFT code, r²SCAN+U+rVV10 search for the lowest filling of the orbitals (28 atoms, 3 k-points, spin-polarised, light settings): 42 s on 16 vCPUs (Intel Xeon).", "Our DFT code, r²SCAN+U+rVV10 relaxation, 4 runs (spin-polarised): from 29 s (14 atoms, 3×3×3 k-mesh, 6 steps) to 1.8 min (28 atoms, 40 k-points, 2 steps) on 16 vCPUs (Intel Xeon), summing to 3.6 min.", "Our DFT code, r²SCAN+U+rVV10 single point with band energies, 3 runs (28 atoms, spin-polarised): from 67 s (9 k-points, bands at 12 k-points) to 3.8 min (40 k-points, bands at 77 k-points) on 16 vCPUs (Intel Xeon), summing to 7.5 min.", "Our DFT code, r²SCAN+U+rVV10+SOC single point with band energies (28 atoms, 9 k-points, bands at 12 k-points): 5.5 min on 16 vCPUs (Intel Xeon).", "Together these used 6.3 vCPU-hours."]}}